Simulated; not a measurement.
{"formula": "AuRu(SO4)2", "space_group": "P-1", "property": "Mössbauer parameters", "of": {"nucleus": "99Ru"}, "method": {"name": "r²SCAN", "program": "dft", "known_error": "In our tests its isomer shifts missed 11 measured ones by 0.06 mm/s on average, of a range of 1.9."}, "notes": ["The parameters are for atoms at rest. Velocities are for the γ ray of 89.4 keV. The coupling is eQVzz, for the excited level's tabulated quadrupole moment Q of +231 mb (Stone, IAEA, INDC(NDS)-0833, 2021).", "The hyperfine field rests on the calculated magnetic order, leaves out its orbital and dipolar parts, which can be as large, and isn't given as a value. In our tests on two oxides, with parallel spins, it was 0.9 and 2.9 times the measured one.", "The isomer shift is against Ru metal, from the density at the nucleus by a straight line that is fitted to the measured shifts of 11 sites. Four of those are complex ions, which we calculated in salts of our own choice. We haven't compared this nucleus's calculated couplings with measured ones.", "Spin–orbit coupling is left out, which can move the gradients at and beside Au. In our tests it moved some heavy elements' by next to nothing, and Bi's in Bi₂Se₃ by over half.", "The gradients are those of the magnetic state, whose order, uneven filling of the orbitals or slight distortion can give a site a gradient or an asymmetry that the structure's symmetry forbids.", "The gradient at Ru depends on how its open d shell is filled, which spin–orbit coupling, left out here, can change. In our tests on four salts of Fe with nearly degenerate d orbitals, the splittings were mostly 1.6 to 3 times too large.", "The remaining notes are on the crystal's structure and ground state.", "The magnetic orders were compared without spin–orbit coupling, which is strong on Ru, and can change which is lowest.", "r²SCAN can choose the wrong magnetic order, or give one to a crystal that really has none."], "caution": "The crystal's structure or ground state is in some doubt; see the notes after the results.", "structure": {"cell": {"a": 4.834, "b": 4.847, "c": 7.838, "alpha": 89.29, "beta": 83.95, "gamma": 65.1}, "sites": [["Au", "1a", 0, 0, 0], ["Ru", "1g", 0, 0.5, 0.5], ["S", "2i", 0.4021, 0.8512, 0.3053], ["O", "2i", 0.2562, 0.748, 0.4498], ["O", "2i", 0.2586, 0.2806, 0.6883], ["O", "2i", 0.287, 0.1898, 0.3173], ["O", "2i", 0.3605, 0.7591, 0.1345]], "relaxed_in": "r²SCAN", "starting_structure": "a calculated one from the Alexandria database"}, "values": {"sites": {"Ru": {"isomer_shift_mm_per_s": -0.73, "quadrupole_coupling_mm_per_s": -1.28, "Vzz_1e21_V_per_m2": -16.5, "asymmetry": 0.56, "Vzz_axis": "at 70° to its shortest bond (to O)", "contact_hyperfine_field_T": null}}}, "ground_state": {"method": "r²SCAN", "program": "dft", "energy_above_hull_meV_per_atom": 33, "magnetic_order": "antiferromagnetic"}, "notes_on_the_results": {"notes": ["At Ru the calculation gives a contact hyperfine field of size 21.2 T.", "By Löwdin's projections, Ru's d orbitals hold 6.37 electrons, and dxy + dx²−y² − (dxz + dyz)/2 − dz² is −0.56, with z along the axis of Vzz. These counts move charge from anions to cations, so they compare only between sites with like neighbours, and to about 0.03 electron. A positive imbalance makes Vzz more positive, but uneven p orbitals, which aren't counted, often outweigh it.", "The remaining notes are on the crystal's structure and ground state.", "The crystal's relaxation began in space group C2/m with 12 atoms in the primitive cell, and didn't keep that symmetry.", "Without a U, the gap in r²SCAN of a compound with moments on an open d shell can be several times too narrow."]}, "run_times": {"this_property": ["r²SCAN single point with electric field gradients (24 atoms, 120 k-points, spin-polarised): 48 s on 16 vCPUs (AMD EPYC).", "r²SCAN single point (24 atoms, 120 k-points, spin-polarised): 49 s on 16 vCPUs (AMD EPYC).", "Together these used 26 vCPU-minutes."]}}